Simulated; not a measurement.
{"formula": "LiO2", "space_group": "Pnnm", "property": "altermagnetism and spin splitting", "method": {"name": "r²SCAN", "program": "dft", "known_error": "Its classing of a given order agreed with a second analysis for all 137 antiferromagnets in our tests, so it is as sure as the calculated order and structure."}, "notes": ["In the calculated order, spins are parallel out to 1.32 Å, and opposed in all of the O–O pairs at 2.74 Å and in half at 2.89 Å. The real crystal's pattern can be another.", "The remaining notes are on the crystal's structure and ground state.", "r²SCAN can choose the wrong magnetic order, or give one to a crystal that really has none."], "caution": "The crystal's structure or ground state is in some doubt; see the notes after the results.", "values": {"is_altermagnet": false, "largest_spin_moment_within_a_sphere_μB": 0.27, "best_other_order_less_best_altermagnet_meV_per_magnetic_atom": -56}, "structure": {"cell": {"a": 4.052, "b": 4.835, "c": 2.741}, "sites": [["Li", "2a", 0, 0, 0], ["O", "4g", 0.1218, 0.4087, 0]], "relaxed_in": "r²SCAN", "starting_structure": "a calculated one from the Alexandria database"}, "ground_state": {"method": "r²SCAN", "program": "dft", "energy_above_hull_meV_per_atom": 40, "magnetic_order": "antiferromagnetic"}, "notes_on_the_results": {"notes": ["It isn't an altermagnet, since a translation takes one spin's atoms to the other's, which makes the two spins' bands the same at every k-point. Of the orders that were searched, the best altermagnet lies 56 meV per O higher. That compares the best order of each sort on the structure and k-points of the search's rougher runs, and so leaves out what each gains by relaxing.", "The remaining notes are on the crystal's structure and ground state.", "In r²SCAN, a gap as narrow as this crystal's is often half the real one, or less."]}}